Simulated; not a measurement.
{"formula": "Ni2AlO4", "space_group": "Imma", "property": "Bader charges", "method": {"name": "r²SCAN+U (U = 2.4 eV on Ni), with Bader's analysis of the density", "program": "our DFT code", "known_error": "In our tests on over 100 crystals, our DFT code's and VASP's mean charges of an element differed by 0.01 e in the median, and by about 0.3 e at most, in perchlorates, where our DFT code's match a calculation with all the electrons."}, "notes": ["Sites are numbered by element in the order of the structure's list, and are given only where an element's atoms differ by 0.05 e or more.", "A Bader charge is not an oxidation state: in a salt it's usually smaller, and in an alloy it also counts how the atoms share the space.", "Our own script averages the atoms' charges, and gives any maximum of the density on a bond between two like atoms of a non-metal or metalloid to those atoms.", "Electrons between the atoms, as in an electride, count as an atom's unless the density has a maximum there.", "The remaining notes are on the crystal's structure and ground state.", "r²SCAN+U can choose the wrong magnetic order, or give one to a crystal that really has none."], "caution": "The crystal's structure or ground state is in some doubt; see the notes after the results.", "structure": {"cell": {"a": 6.086, "b": 5.737, "c": 7.641}, "sites": [["Ni", "4c", 0.25, 0.25, 0.25], ["Ni", "4e", 0, 0.25, 0.6018], ["Al", "4a", 0, 0, 0], ["O", "8h", 0, 0.022, 0.247], ["O", "8i", 0.2059, 0.25, 0.002]], "relaxed_in": "r²SCAN+U (U = 2.4 eV on Ni)", "starting_structure": "a calculated one from the Materials Project"}, "values": {"mean_charges_e": {"Ni": 1.37, "Al": 2.59, "O": -1.33}, "charges_of_unlike_sites_e": {"Ni1": 1.4, "Ni2": 1.34, "O1": -1.26, "O2": -1.4}, "mean_basin_volumes_Å3": {"Ni": 8.9, "Al": 3.1, "O": 11.4}}, "ground_state": {"method": "r²SCAN+U", "program": "our DFT code", "energy_above_hull_meV_per_atom": 55, "magnetic_order": "ferrimagnetic"}, "notes_on_the_results": {"notes": ["The remaining notes are on the crystal's structure and ground state.", "The crystal comes out as a metal with its U, which suits insulators: a U favours moments, and an order of charges or orbitals that would open a gap can be missed."]}, "run_times": {"this_property": ["Our DFT code, r²SCAN+U single point with Bader charges (14 atoms, 720 k-points, spin-polarised): 42 s on 16 vCPUs (AMD EPYC)."]}}